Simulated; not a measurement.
{"formula": "Sb2S3", "space_group": "C2/m", "property": "point defect", "of": {"defect": "Sb vacancy", "site": ["Sb", "4i", 0.2461, 0, 0.6832]}, "method": {"name": "HSE06 supercell at one k-point, with the atoms held where r²SCAN+rVV10 left them after a search in PBEsol, and corrected for its size", "program": "VASP 6.6.1, with our DFT code for the band gap and the permittivities, and pydefect 0.10.1 for the correction", "known_error": "This sort of defect wasn't checked systematically, but donors' levels deeper than 0.1 eV were 0.3 eV from measured ones on average, and anion vacancies' 0.5 eV."}, "notes": ["Charges from +1 to −3 were calculated, in a supercell of 50 atoms whose images lie 9.5 Å apart. There, at one mean-value k-point, away from Γ, VASP relaxed 33 defect structures with PBEsol, and then, with r²SCAN+rVV10, the best at each charge that the defect held. A relaxation stops, often at its first step in the second functional, once it is predicted to gain under 4 meV more in the first or 8 meV in the second, and that gain is counted. One that runs out of steps may have up to 50 meV left. The size correction (after Kumagai and Oba) uses a static permittivity of 7 to 92 by axis. Of two sites it is on the one that is lowest at a charge of −3, by 0.12 eV in PBEsol. Its other charges were started only there, and on another site its levels may differ.", "At a charge of −1 or above, the vacancy's holes can bond the anions around it in many ways. So further starting structures brought those anions together, or moved one towards the empty site. The most promising new structures, if any, were also relaxed in r²SCAN+rVV10, and count where it finds them clearly lower. A still lower one isn't ruled out.", "Only the nearest neighbours are listed, so longer bonds may be left out.", "The remaining notes are on the crystal's structure and ground state.", "The gap in r²SCAN+rVV10 is typically 20 to 30% too narrow, by our tests."], "caution": "Some of these results are doubtful; see the notes after them.", "structure": {"cell": {"a": 14.374, "b": 3.793, "c": 9.482, "beta": 97.82}, "sites": [["Sb", "4i", 0.0068, 0, 0.2928], ["Sb", "4i", 0.2461, 0, 0.6832], ["S", "4i", 0.1509, 0, 0.1715], ["S", "4i", 0.3533, 0, 0.5034], ["S", "4i", 0.4301, 0, 0.1468]], "relaxed_in": "r²SCAN+rVV10", "starting_structure": "a guess, made by putting other elements into another crystal's structure, and relaxing or resizing it with learned potentials"}, "values": {"host_band_gap_eV": 1.76, "stable_charges": [1, -3], "further_charges_may_be_stable": true, "transition_levels": [{"charges": "+1/-3", "above_valence_band_eV": 0.8, "below_conduction_band_eV": 0.97}]}, "ground_state": {"method": "r²SCAN+rVV10", "program": "our DFT code", "energy_above_hull_meV_per_atom": 41, "magnetic_order": "none"}, "notes_on_the_results": {"notes": ["VASP then ran HSE06 on four of the defect's structures and on the perfect cell, with the atoms held. Those are the states that were stable in r²SCAN or might become so, and the hybrid hasn't tested any other charge. The valence-band top is the perfect cell's highest level, moved by r²SCAN's step from its k-point to the true top, and the gap of 1.8 eV is HSE06's by our DFT code. These values leave out spin–orbit coupling, which narrows the ground state's gap by 0.04 eV.", "As the Fermi level rises through the gap, the defect's charge goes from +1 to −3. (+1/−3) lies 0.80 eV above the valence-band top and 0.97 eV below the conduction-band bottom. It takes more than one electron at once (negative U), and there the charge 0 lies 0.82 eV higher, −1 lies 0.12 eV higher and −2 lies 0.65 eV higher by a hydrogen-like estimate.", "Counting from the valence-band top, the study from r²SCAN+rVV10's energies, in the same gap, has (+1/−3) at 0.71 eV.", "At a charge of −3, its 5 nearest S (at first 2.45 to 2.84 Å away) move by up to 0.2 Å outwards and 0.1 Å inwards. At a charge of +1, one S atom nearby moves 2.1 Å, into the empty site, and then has 2 S at 2.08 Å.", "The study in r²SCAN has these doubts, which the hybrid hasn't tested. With the Fermi level at the valence-band top, S on Sb's site and a distant vacancy of S together cost 0.6 eV less, so there this vacancy may turn into such a pair.", "The remaining notes are on the crystal's structure and ground state.", "Started from a learned potential's guess instead, DFT relaxes the crystal into another form, with space group C2/m and 24.91 Å³ per atom, which is 13 meV per atom lower.", "The crystal lies 41 meV per atom above another structure of this formula, one from the Materials Project in space group Pnma."]}, "run_times": {"this_property": ["Our DFT code, r²SCAN single point, 2 runs (10 atoms): 8 s (40 k-points) and 14 s (144 k-points) on 4 vCPUs (AMD EPYC).", "Our DFT code, r²SCAN single point with band energies (10 atoms, 40 k-points, bands at 98 k-points): 8 s on 16 vCPUs (AMD EPYC).", "Our DFT code, r²SCAN single point with band energies, 4 runs (10 atoms): from 8 s (40 k-points, bands at 10 k-points) to 21 s (80 k-points, bands at 4 k-points) on 4 vCPUs (AMD EPYC), summing to 55 s.", "Our DFT code, HSE06 single point with band energies (10 atoms, 60 k-points, bands at 6 k-points): 2.8 min on 16 vCPUs (AMD EPYC).", "Our DFT code, r²SCAN DFPT Γ-point phonons, permittivity and Born charges with their ground state (10 atoms, 108 k-points, further k-points of its own for the field's response): 50 s on 16 vCPUs (AMD EPYC).", "Our DFT code, r²SCAN DFPT Γ-point phonons with their ground state (10 atoms, 432 k-points): 79 s on 16 vCPUs (AMD EPYC).", "pydefect, finite-size charge corrections, 39 runs: 2 to 4 s each on 4 vCPUs, summing to 96 s.", "Its runs, timed or not, include those on the perfect crystal, and the semilocal search for the defect's structures."]}}